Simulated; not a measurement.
{"formula": "Sn2O3", "space_group": "C2/m", "property": "surface energy and band edges", "of": {"face": "(2 0 -1)", "termination": "Sn, with O at 0.86 Å beneath it as cut"}, "method": {"name": "r²SCAN+rVV10 on a slab, with HSE06 for the band edges that are marked so", "program": "dft", "known_error": "In our tests on ten faces, ionisation energies were on average 0.4 eV off in HSE06 and 0.8 in r²SCAN, and up to 1.1 and 1.7 too low (MgO), and seven faces' affinities 0.3 and 0.4 eV off on average, and up to 0.9 and 1.2; the surface energy is untested."}, "notes": ["Layers, chains or molecules can stay where the learned potential left them, with forces under the limit, so the outer atoms' moves are unsure.", "The cut breaks no bond between nearest neighbours.", "The slab is bare and stoichiometric. A learned potential (PET-OMat) chose its cut and starting positions, from which r²SCAN+rVV10 relaxed it, with its middle held. A reconstruction may have been missed.", "The values leave out spin–orbit coupling.", "The remaining notes are on the crystal's structure and ground state.", "The gap in r²SCAN+rVV10 is typically 20 to 30% too narrow, by our tests."], "caution": "The crystal's structure or ground state is in some doubt; see the notes after the results.", "values": {"surface_energy_J_per_m2": 0.19, "cleavage_energy_meV_per_A2": 23.2, "ionisation_energy_eV": 5.28, "electron_affinity_eV": 3.77, "ionisation_energy_hse06_eV": 5.49, "electron_affinity_hse06_eV": 3.48, "gap_at_face_eV": 1.51, "tensile_surface_stress_averaged_over_directions_N_per_m": 0.0, "outer_atoms_move_out_from_slab_middle_A": {"Sn": -0.02}}, "structure": {"cell": {"a": 14.534, "b": 3.213, "c": 7.874, "beta": 121.63}, "sites": [["Sn", "4i", 0.1198, 0, 0.359], ["Sn", "4i", 0.3504, 0, 0.1784], ["O", "4i", 0.1342, 0, 0.6418], ["O", "4i", 0.1802, 0, 0.0165], ["O", "4i", 0.4898, 0, 0.7292]], "relaxed_in": "r²SCAN+rVV10", "starting_structure": "a calculated one from the Alexandria database", "slab": {"atoms": 30, "thickness_A": 19.7, "surface_cell": {"a": 3.21, "b": 7.57, "gamma": 77.8}}}, "ground_state": {"method": "r²SCAN+rVV10", "program": "dft", "energy_above_hull_meV_per_atom": 122, "magnetic_order": "none"}, "notes_on_the_results": {"notes": ["The remaining notes are on the crystal's structure and ground state.", "Another structure of this formula, one from OQMD in space group R-3, lies 37 meV per atom below the crystal."]}, "run_times": {"this_property": ["The learned potential PET-OMat, first guess at the structure, which DFT may not use (10 atoms): 11 s on 4 vCPUs (Intel Xeon).", "The learned potential PET-OMat, screening and relaxations of candidate slabs, 3 runs (at most 128 atoms): from 65 s (1 face) to 3.5 min (13 faces) on 16 vCPUs (AMD EPYC), summing to 6.0 min.", "r²SCAN+rVV10 relaxation in a fixed cell, 5 runs (cell with vacuum): from 12 s (20 atoms, 15 k-points, 4 steps) to 2.1 min (50 atoms, 5 k-points, 11 steps) on 16 vCPUs (Intel Xeon), summing to 4.0 min.", "r²SCAN+rVV10 single point, 6 runs: from 14 s (10 atoms, 98 k-points) to 36 s (30 atoms, 4 k-points, cell with vacuum) on 4 vCPUs (Intel Xeon), summing to 2.5 min.", "r²SCAN+rVV10 single point, 4 runs (cell with vacuum): from 12 s (30 atoms, 14 k-points) to 64 s (50 atoms, 14 k-points) on 16 vCPUs, summing to 1.9 min.", "r²SCAN+rVV10 single point with band energies, 2 runs (cell with vacuum): 30 s (30 atoms, 21 k-points, bands at 31 k-points) and 56 s (50 atoms, 14 k-points, bands at 23 k-points) on 16 vCPUs (Intel Xeon).", "r²SCAN+rVV10 single point with band energies, 2 runs (10 atoms, bands at 1 k-point): 9 s (81 k-points) and 10 s (60 k-points) on 4 vCPUs (Intel Xeon).", "HSE06 single point with band energies (10 atoms, 81 k-points, bands at 5 k-points): 21 s on 16 vCPUs (AMD EPYC).", "HSE06 single point, 2 runs (cell with vacuum): 46 s (20 atoms, 8 k-points) and 63 s (30 atoms, 4 k-points) on 16 vCPUs (Intel Xeon).", "Together these used 4.3 vCPU-hours.", "These runs were for 3 cuts of its faces together."]}}